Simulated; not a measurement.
{"material": "amorphous Si₄O₅N₂", "defect": "C in place of O", "method": "These results are calculated by density functional theory, in the hybrid HSE06 unless a key names another functional. The film is modelled by 6 periodic cells, with no surface, which were chosen from 32 for a low energy, a wide gap and few dangling bonds. First learned NEP potentials quenched them from the melt at about 4 K/ps and a chosen density, with springs against gas molecules, and the learned PET-MAD-S 1.6 annealed those. r²SCAN then aged each by keeping whichever of over 100 local disturbances lowered it, and r²SCAN+rVV10 relaxed it to zero stress. Plain r²SCAN then relaxed its atoms once more. Each site is a random O atom of a cell. The film only relaxes about the defect, and isn't melted or annealed with it, so an impurity that was there during growth may be bonded otherwise. Our plane-wave PAW DFT code relaxed each charge at fixed volume and spin, first in r²SCAN (500 eV) from distorted starts and from the neighbouring charges' structures, and then in HSE06 (450 eV) from the best of those, at the k-point (¼, ¼, ¼), with Γ too for the band edges. Spin–orbit coupling and zero-point motion are left out. Charged cells have Kumagai and Oba's correction, and vertical levels that of Gake et al., both in our own code, with the film's dielectric constants from perturbation theory in r²SCAN, at Γ in one to three of its cells.", "known_error": "In our tests, mostly on vacancies, H and main-group guests in oxides and nitrides, a site's thermodynamic level in HSE06 moved by 0.05 eV in VASP at the same structures (root mean square), by 0.2 in a cell four times as large, and by 0.2 with 60% more starts, which moved a mean of six sites by 0.1. Most hardly moved, and a few by 1 eV or more. Those starts moved HSE06's vertical levels by 0.4 eV, and formation energies in both HSE06 and r²SCAN by 0.2, apart from two sites in Si₃N₄. Where we compared them, HSE06's gaps of such cells lay from about 1.5 eV under measured ones (SiO₂ and AlN) to about 1 over (Nb₂O₅), so whether a level near an edge is in a real film's gap isn't settled.", "check_against_measurements": "We found no measured level of an identified defect in an amorphous nitride. In HSE06, eleven vertical levels in amorphous oxides were 0.9 eV from measured absorption, photoemission and detrapping energies (root mean square), which misses our bar of 0.6, though an absorption also has the attraction that these leave out. The error in a change was 1.2 eV, against 2.1 for predicting none. HSE06's thermodynamic levels in two silicate glasses failed against redox potentials in melts: under 80% of pairs were in order, and changes were worse than predicting none. A melt compensates each charge and these cells don't, and the errors follow the defect's charge, by about 1 eV for each unit.", "warnings": ["Some of these results are doubtful; see the notes after them."], "definitions": "A level is the Fermi level at which two relaxed charges are equal in energy, whatever barrier lies between them. A vertical level keeps the atoms of its first charge, and has no attraction between electron and hole. Each method's edges are its own highest filled and lowest empty levels of the same cell with nothing added. They can be tail states, and they and the film's own traps can lie on the miscoordinated atoms that a fast quench leaves. U is the level at which a charge gains an electron less that at which it loses one. It is given only at sites where every carrier is on or beside the defect, so its mean needn't be the difference of the mean levels. A carrier counts as spread if under about half of it lies in a sphere of 15 atoms' volume. So small a cell can't hold a shallow, hydrogen-like state. A state with no unpaired electron is spin-restricted. Each method has its own state of each charge, which is the lowest that it found, except that one with a spread carrier has to be 0.7 eV lower to count, and one with a carrier trapped elsewhere 0.5 eV. Charges that weren't tried can be lower, as the film itself can trap further carriers. A bond is any contact within 0.45 Å of the covalent radii's sum that no third atom bridges at over 80°. Formation energies have the Fermi level at the method's own valence edge, and exchange atoms with graphite and O₂ molecules. They leave out what the glass itself gained, where undoing the defect shows a gain. An atom's spin or share is that in its Voronoi cell.", "charges_tried": ["+2", "+1", "0", "−1", "−2"], "site": "3 of 6", "place_angstrom": [8.53, 3.52, 9.01], "bonds_of_the_O_that_was_there_in_r2scan": "Si at 1.63, Si at 1.63 Å", "the_host_cells_atoms_by_number_of_bonds_in_r2scan": {"N": {"2": 1, "3": 19}, "O": {"2": 49, "3": 1}, "Si": {"4": 40}}, "structure_before_relaxing_made_from_the_r2scan_host": {"lattice_angstrom": [[11.6, 0.267, -0.137], [0.267, 11.379, 0.111], [-0.137, 0.111, 11.269]], "positions_angstrom": {"N1": [10.66, 8.31, 9.76], "N2": [6.32, 10.65, 8.86], "N3": [9.03, 11.58, 1.66], "N4": [0.38, 2.73, 5.43], "N5": [5.75, 4.04, 0.46], "N6": [9.39, 2.13, 3.01], "N7": [0.46, 5.58, 5.05], "N8": [8.71, 9.1, 3.46], "N9": [8.63, 5.84, 7.69], "N10": [0.14, 0.65, 1.58], "N11": [6.67, 2.21, 2.33], "N12": [10.75, 4.31, 6.97], "N13": [6.75, 9.85, 6.01], "N14": [4.08, 11.04, 10.7], "N15": [3.14, 1.03, 8.37], "N16": [11.04, 7.17, 7.24], "N17": [11.23, 8.55, 4.75], "N18": [7.51, 11.49, 4.0], "N19": [1.23, 5.93, 2.29], "N20": [3.11, 2.29, 5.88], "O21": [10.58, 6.41, 0.52], "O22": [11.06, 1.41, 7.45], "O23": [10.73, 4.4, 2.2], "O24": [3.9, 9.74, 8.29], "O25": [10.17, 6.84, 2.97], "O26": [8.75, 8.47, 7.62], "O27": [2.94, 11.08, 1.73], "O28": [3.9, 3.63, 8.17], "O29": [2.16, 3.85, 3.79], "O30": [10.66, 10.77, 3.22], "O31": [3.96, 5.94, 7.03], "O32": [4.07, 2.56, 1.99], "O33": [8.33, 3.08, 0.31], "O34": [1.47, 10.13, 3.6], "O35": [3.3, 7.2, 0.8], "O36": [1.34, 1.04, 10.48], "O37": [1.55, 10.59, 7.69], "O38": [4.62, 1.1, 4.02], "O39": [4.81, 9.13, 1.45], "O40": [5.85, 6.69, 0.59], "O41": [3.05, 4.59, 0.67], "O42": [1.83, 1.27, 3.64], "O43": [1.87, 7.54, 6.35], "O44": [5.56, 0.97, 6.52], "O45": [10.76, 10.06, 7.71], "O46": [6.25, 8.66, 4.02], "O47": [3.63, 11.07, 6.06], "O48": [3.56, 2.44, 10.71], "O49": [9.65, 4.41, 4.5], "O50": [1.16, 6.38, 10.83], "O51": [8.02, 4.45, 2.36], "O52": [11.61, 11.2, 5.51], "O53": [8.81, 10.16, 10.03], "O54": [7.75, 1.23, 9.98], "O55": [11.31, 10.87, 10.62], "O56": [6.25, 4.62, 7.84], "O57": [5.22, 0.18, 1.65], "O58": [1.4, 2.96, 7.97], "O59": [4.95, 8.57, 10.26], "O60": [7.26, 5.57, 10.06], "O61": [10.77, 5.58, 9.39], "O62": [6.6, 7.23, 6.44], "O63": [3.04, 6.22, 4.48], "O64": [4.67, 5.67, 9.63], "O65": [4.3, 8.2, 5.75], "O66": [10.1, 9.19, 1.02], "O67": [8.22, 11.56, 7.68], "O68": [10.29, 2.01, 10.48], "O69": [8.93, 7.15, 5.3], "Si70": [2.94, 1.07, 10.08], "Si71": [4.12, 3.39, 0.61], "Si72": [5.16, 1.51, 2.57], "Si73": [10.22, 0.91, 2.2], "Si74": [3.32, 6.95, 5.93], "Si75": [3.11, 10.95, 7.59], "Si76": [11.1, 5.98, 1.97], "Si77": [7.33, 9.91, 4.32], "Si78": [1.48, 0.11, 2.59], "Si79": [4.7, 5.01, 8.13], "Si80": [7.89, 1.13, 2.8], "Si81": [7.65, 4.85, 8.64], "Si82": [8.73, 2.47, 10.25], "Si83": [4.25, 1.02, 5.56], "Si84": [11.66, 11.25, 7.12], "Si85": [5.82, 5.58, 10.8], "Si86": [10.34, 5.67, 7.84], "Si87": [4.74, 7.85, 0.46], "Si88": [5.88, 8.44, 5.6], "Si89": [10.32, 8.54, 8.07], "Si90": [9.41, 10.02, 2.23], "Si91": [8.19, 7.19, 6.76], "Si92": [10.2, 9.68, 10.7], "Si93": [9.71, 7.88, 4.1], "Si94": [9.41, 3.85, 3.0], "Si95": [1.88, 2.52, 4.67], "Si96": [2.24, 5.98, 0.85], "Si97": [0.07, 2.6, 7.14], "Si98": [2.92, 2.53, 7.57], "Si99": [11.06, 4.46, 5.28], "Si100": [11.49, 0.99, 10.96], "Si101": [11.18, 6.78, 10.39], "Si102": [7.14, 3.5, 1.34], "Si103": [1.76, 5.41, 3.88], "Si104": [6.72, 11.09, 7.17], "Si105": [0.36, 7.08, 5.94], "Si106": [4.88, 10.02, 9.55], "Si107": [7.88, 11.23, 9.26], "Si108": [11.73, 10.12, 4.33], "Si109": [4.36, 10.63, 1.11], "C110": [8.53, 3.52, 9.01]}}, "gap_in_hse06_ev": 5.06, "gap_in_r2scan_ev": 4.09, "levels": [{"charges": "+2/+1", "above_valence_edge_in_hse06_ev": -0.14, "below_conduction_edge_in_hse06_ev": 5.2, "above_valence_edge_in_r2scan_ev": -1.11, "notes_on_hse06": ["Here it lies below the valence edge, so charge +2 is at best metastable.", "Here a carrier lies mainly on the film's atoms beyond the defect's first neighbours at charge +1, in a trap that the film has anyway or that the defect made."]}, {"charges": "+1/0", "above_valence_edge_in_hse06_ev": 0.37, "below_conduction_edge_in_hse06_ev": 4.69, "above_valence_edge_in_r2scan_ev": -0.22, "notes_on_hse06": ["Here a carrier lies mainly on the film's atoms beyond the defect's first neighbours at charge +1, in a trap that the film has anyway or that the defect made."]}, {"charges": "0/−1", "above_valence_edge_in_hse06_ev": 1.96, "below_conduction_edge_in_hse06_ev": 3.1, "above_valence_edge_in_r2scan_ev": 1.28}, {"charges": "−1/−2", "above_valence_edge_in_hse06_ev": 3.08, "below_conduction_edge_in_hse06_ev": 1.98, "above_valence_edge_in_r2scan_ev": 2.45}], "vertical_levels": [{"from_charge": "+2", "to_charge": "+1", "above_valence_edge_in_hse06_ev": 2.7, "below_conduction_edge_in_hse06_ev": 2.36}, {"from_charge": "0", "to_charge": "−1", "above_valence_edge_in_hse06_ev": 4.0, "below_conduction_edge_in_hse06_ev": 1.06}, {"from_charge": "−1", "to_charge": "−2", "above_valence_edge_in_hse06_ev": 4.23, "below_conduction_edge_in_hse06_ev": 0.84}, {"from_charge": "−2", "to_charge": "−1", "above_valence_edge_in_hse06_ev": 2.0, "below_conduction_edge_in_hse06_ev": 3.07}], "u_by_charge_in_hse06_ev": {"−1": 1.12}, "states_in_hse06": [{"charge": "+2", "unpaired_electrons": 0, "carriers": "on or beside the defect", "formation_energy_in_r2scan_ev": 9.26, "correction_included_in_hse06_ev": 1.19, "bonds_of_the_added_C": "N at 1.32, Si at 1.77, Si at 1.90 Å", "new_bonds_between_anions": ["N9–C110 at 1.32 Å"], "other_minima": [{"uncorrected_energy_over_this_in_hse06_ev": 0.7, "unpaired_electrons": 2, "carriers": "some trapped elsewhere in the film"}], "unpaired_electrons_tried_in_either_method": [0, 2], "starts": {"HSE06": 2, "r²SCAN": 13}, "largest_force_ev_per_angstrom": 0.033, "relaxed_positions_of_atoms_that_moved_over_0.15_angstrom": {"N8": [8.61, 9.08, 3.28], "N9": [8.85, 4.98, 8.38], "N13": [7.0, 9.6, 6.03], "N16": [10.87, 7.04, 7.19], "O22": [10.97, 1.28, 7.36], "O26": [8.64, 8.22, 7.85], "O28": [3.72, 3.75, 8.14], "O31": [3.68, 6.19, 7.21], "O35": [3.24, 7.36, 1.01], "O40": [5.69, 6.73, 0.78], "O41": [3.11, 4.7, 0.77], "O43": [1.65, 7.64, 6.32], "O44": [5.56, 0.74, 6.42], "O45": [10.72, 9.88, 7.59], "O46": [6.03, 8.91, 3.94], "O50": [1.26, 6.52, 10.92], "O52": [11.72, 11.06, 5.5], "O54": [7.86, 1.29, 9.79], "O56": [5.97, 4.96, 7.8], "O58": [1.32, 2.8, 7.93], "O60": [6.98, 5.93, 10.09], "O61": [11.14, 5.55, 9.39], "O62": [6.45, 7.25, 6.27], "O64": [4.44, 5.69, 9.77], "O65": [4.12, 8.29, 5.69], "O69": [8.79, 7.46, 5.3], "Si74": [3.12, 7.05, 5.96], "Si77": [7.33, 9.93, 4.15], "Si79": [4.39, 5.18, 8.23], "Si81": [7.19, 5.01, 8.8], "Si85": [5.61, 5.69, 10.93], "Si86": [10.53, 5.49, 7.92], "Si87": [4.67, 7.96, 0.58], "Si88": [5.67, 8.45, 5.45], "Si91": [7.85, 8.07, 6.46], "Si96": [2.26, 6.08, 0.97], "Si97": [0.02, 2.45, 7.06], "Si105": [0.21, 7.04, 5.88], "C110": [8.53, 3.88, 9.03]}}, {"charge": "+1", "unpaired_electrons": 1, "carriers": "some trapped elsewhere in the film", "lowest_of_the_charges_tried_at_fermi_levels": "below 0.37 eV", "formation_energy_in_r2scan_ev": 8.15, "correction_included_in_hse06_ev": 0.34, "bonds_of_the_added_C": "Si at 1.81, Si at 1.82 Å", "atoms_with_most_spin": [{"atom": "C110", "spin": 1.69}, {"atom": "N18", "spin": -0.81, "from_the_added_atom_angstrom": 6.2, "bonds": "Si at 1.68, Si at 1.69 Å"}], "other_minima": [{"uncorrected_energy_over_this_in_hse06_ev": 0.0, "unpaired_electrons": 3}, {"uncorrected_energy_over_this_in_hse06_ev": 0.64, "unpaired_electrons": 1, "carriers": "on or beside the defect"}], "unpaired_electrons_tried_in_either_method": [1, 3], "starts": {"HSE06": 4, "r²SCAN": 16}, "largest_force_ev_per_angstrom": 0.017, "relaxed_positions_of_atoms_that_moved_over_0.15_angstrom": {"N18": [7.68, 11.43, 3.94], "O37": [1.58, 10.69, 7.48], "O38": [4.81, 1.15, 4.09], "O47": [3.79, 11.09, 6.09], "O52": [11.4, 11.19, 5.5], "O54": [7.73, 1.07, 10.12], "O56": [6.17, 4.77, 7.73], "O68": [10.3, 1.86, 10.62], "Si82": [8.75, 2.3, 10.32], "C110": [8.49, 3.39, 8.9]}}, {"charge": "0", "unpaired_electrons": 2, "carriers": "on or beside the defect", "lowest_of_the_charges_tried_at_fermi_levels": "above 0.37 eV and below 1.96 eV", "formation_energy_in_r2scan_ev": 7.93, "bonds_of_the_added_C": "Si at 1.81, Si at 1.81 Å", "atoms_with_most_spin": [{"atom": "C110", "spin": 1.68}], "unpaired_electrons_tried_in_either_method": [0, 2], "starts": {"HSE06": 1, "r²SCAN": 18}, "largest_force_ev_per_angstrom": 0.038, "relaxed_positions_of_atoms_that_moved_over_0.15_angstrom": {"O54": [7.72, 1.09, 10.12], "O56": [6.15, 4.77, 7.73], "O68": [10.32, 1.87, 10.57], "Si81": [7.56, 4.92, 8.53], "Si82": [8.76, 2.31, 10.31], "C110": [8.48, 3.4, 8.89]}}, {"charge": "−1", "unpaired_electrons": 1, "carriers": "on or beside the defect", "lowest_of_the_charges_tried_at_fermi_levels": "above 1.96 eV and below 3.08 eV", "formation_energy_in_r2scan_ev": 9.21, "correction_included_in_hse06_ev": 0.3, "bonds_of_the_added_C": "Si at 1.80, Si at 1.83, Si at 1.86 Å", "atoms_with_most_spin": [{"atom": "C110", "spin": 0.8}], "unpaired_electrons_tried_in_either_method": [1], "starts": {"HSE06": 1, "r²SCAN": 11}, "largest_force_ev_per_angstrom": 0.036, "relaxed_positions_of_atoms_that_moved_over_0.15_angstrom": {"N9": [8.48, 5.79, 7.63], "N12": [10.65, 4.17, 6.93], "N16": [11.13, 7.3, 7.19], "N17": [11.24, 8.51, 4.6], "O22": [10.93, 1.34, 7.34], "O28": [3.63, 3.73, 8.22], "O31": [3.79, 6.04, 7.07], "O43": [1.87, 7.69, 6.15], "O56": [5.98, 4.66, 7.82], "O58": [1.27, 2.78, 7.96], "O60": [7.06, 5.68, 10.0], "O64": [4.49, 5.68, 9.7], "Si79": [4.46, 5.08, 8.17], "Si81": [7.39, 4.9, 8.58], "Si86": [9.82, 4.89, 8.19], "Si97": [-0.03, 2.49, 7.05], "C110": [8.68, 3.66, 8.97]}}, {"charge": "−2", "unpaired_electrons": 0, "lowest_of_the_charges_tried_at_fermi_levels": "above 3.08 eV", "formation_energy_in_r2scan_ev": 11.66, "correction_included_in_hse06_ev": 1.31, "bonds_of_the_added_C": "Si at 1.73, Si at 1.76, Si at 1.78 Å", "unpaired_electrons_tried_in_either_method": [0], "starts": {"HSE06": 1, "r²SCAN": 6}, "largest_force_ev_per_angstrom": 0.018, "relaxed_positions_of_atoms_that_moved_over_0.15_angstrom": {"N16": [11.21, 7.38, 7.19], "N17": [11.26, 8.51, 4.57], "O22": [10.95, 1.35, 7.34], "O28": [3.64, 3.72, 8.21], "O31": [3.79, 6.03, 7.06], "O40": [5.7, 6.66, 0.65], "O43": [1.91, 7.72, 6.1], "O45": [10.7, 10.12, 7.84], "O56": [5.99, 4.68, 7.83], "O58": [1.28, 2.78, 7.95], "O60": [7.04, 5.68, 9.99], "O64": [4.46, 5.67, 9.7], "O68": [10.28, 1.9, 10.58], "Si79": [4.48, 5.08, 8.17], "Si81": [7.44, 4.83, 8.61], "Si86": [9.77, 4.78, 8.23], "Si97": [-0.03, 2.52, 7.05], "C110": [8.65, 3.58, 8.91]}}], "notes_on_the_results": {"warnings": ["HSE06 often shares a hole between two O in silica, as at five of our six sites of Al there, where spin resonance finds it on one."]}}